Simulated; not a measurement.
{"material": "amorphous P₂Zn₂O₇ on 4H-SiC", "family": "amorphous insulators on GaN and silicon carbide", "design": {"channel": "4H-SiC", "host": "P", "guest": "Zn", "share": 0.5, "nitrogen": 0}, "what": "one periodic stack of amorphous P₂Zn₂O₇ and 4H-SiC(0001), with two interfaces", "formula": "Zn20C120H24O82P20Si120", "method": "Quenched from the melt with the learned potential PET-MAD, and partly relaxed in r²SCAN with the channel's inner planes held. The barriers use this stack's line-up, HSE06 edges for the channel, and dielectric-dependent PBE0 edges for the vibrating glass. The channel is two mirrored halves, whose backs are capped with hydrogen and face each other across a gap.", "check_against_measurements": {"summary": "Barriers for holes were compared with 18 photoemission values from three groups, mostly of simple oxides on GaN. A change of insulator within one group's values was 0.63 eV off, against 1.03 eV for predicting no change, but among the metal oxides alone it was hardly better than predicting no change. Barriers for electrons failed the same check (1.6 eV off, no better than no change), and oxynitrides, the interface's own dipole and the other properties are unchecked.", "properties": {"barrier for holes": {"bar": "missed, with an error in a change of 0.63 eV, where 0.5 was allowed and predicting no change gives 1.03", "least_change_taken_as_resolved": "0.65 eV"}}, "failed": {"barrier for electrons": "an error in a change of 1.63 eV, against a bar of 0.50 and 1.60 for predicting no change"}}, "known_limit": "Against 12 measured cases on GaN and SiC, ten of this method's conduction edges were within about 0.8 eV, as often high as low. MgO's was about 3 eV too low, and that of an oxide of Al and Ti 1.5 eV too high. So a change in the barrier for electrons between insulators was no better than predicting none.", "caveats": ["By our own rule, a cell is partly crystallised if its cations' strongest Bragg peak is over half a perfect crystal's. Glassy ones have 0.15 to 0.4 of it, and some lie between.", "The hybrid's gaps of these glasses can miss those of real films by about 2 eV either way. Silica's is 9.9 eV against a measured 8.9 (Afanas'ev and Stesmans, 2000), and MgO's barriers on GaN are 2.3 eV for holes and 0.1 for electrons, against a measured 1.2 and 2.8 (Supardan and colleagues, 2019)."], "quench_ps": 13.8, "partly_crystallised": false, "strongest_bragg_peak_of_the_cations": 0.275, "barriers_ev": {"electrons": 2.408, "holes": 2.017}, "r2scan_gap_at_one_k_point_ev": 0.055, "largest_force_left_ev_angstrom": 0.107, "structure_from_learned_potential": {"lattice_angstrom": [[9.228, 5.328, 0.0], [-9.228, 5.328, 0.0], [0.0, 0.0, 48.147]], "sites_fractional": [["Si", 0.0016, 0.492, 0.5709], ["Si", 0.1705, 0.8357, 0.5686], ["Si", 0.0032, 0.0094, 0.5713], ["Si", 0.1675, 0.3368, 0.5685], ["Si", 0.3386, 0.6743, 0.5676], ["Si", 0.3301, 0.1627, 0.5676], ["Si", 0.5005, 0.5001, 0.568], ["Si", 0.668, 0.8339, 0.5697], ["Si", 0.4928, 0.9948, 0.5687], ["Si", 0.6579, 0.3363, 0.5717], ["Si", 0.8392, 0.6704, 0.5712], ["Si", 0.8259, 0.1612, 0.5701], ["C", 0.1648, 0.6642, 0.5563], ["C", 0.3319, 0.9978, 0.5538], ["C", 0.1679, 0.1716, 0.5553], ["C", 0.3357, 0.5052, 0.5558], ["C", 0.5041, 0.8362, 0.5544], ["C", 0.4978, 0.3336, 0.5551], ["C", 0.6697, 0.6663, 0.5562], ["C", 0.8336, 0.9997, 0.5559], ["C", 0.6598, 0.1686, 0.5576], ["C", 0.8343, 0.498, 0.5585], ["C", 0.0042, 0.8385, 0.5573], ["C", 0.9974, 0.329, 0.5557], ["Si", 0.1656, 0.6658, 0.5172], ["Si", 0.3332, 0.9993, 0.5161], ["Si", 0.1661, 0.1672, 0.517], ["Si", 0.334, 0.5011, 0.5168], ["Si", 0.5012, 0.8344, 0.5164], ["Si", 0.5002, 0.3333, 0.5167], ["Si", 0.6677, 0.6669, 0.5174], ["Si", 0.8337, 0.9999, 0.5175], ["Si", 0.6648, 0.1671, 0.5178], ["Si", 0.8334, 0.4992, 0.5183], ["Si", 0.0007, 0.8347, 0.5178], ["Si", 0.9991, 0.3321, 0.5172], ["C", 0.1667, 0.5, 0.5039], ["C", 0.3333, 0.8333, 0.5039], ["C", 0.1667, 1.0, 0.5039], ["C", 0.3333, 0.3333, 0.5039], ["C", 0.5, 0.6667, 0.5039], ["C", 0.5, 0.1667, 0.5039], ["C", 0.6667, 0.5, 0.5039], ["C", 0.8333, 0.8333, 0.5039], ["C", 0.6667, 1.0, 0.5039], ["C", 0.8333, 0.3333, 0.5039], ["C", 0.0, 0.6667, 0.5039], ["C", 0.0, 0.1667, 0.5039], ["Si", 0.1667, 0.5, 0.4646], ["Si", 0.3333, 0.8333, 0.4646], ["Si", 0.1667, 1.0, 0.4646], ["Si", 0.3333, 0.3333, 0.4646], ["Si", 0.5, 0.6667, 0.4646], ["Si", 0.5, 0.1667, 0.4646], ["Si", 0.6667, 0.5, 0.4646], ["Si", 0.8333, 0.8333, 0.4646], ["Si", 0.6667, 1.0, 0.4646], ["Si", 0.8333, 0.3333, 0.4646], ["Si", 0.0, 0.6667, 0.4646], ["Si", 0.0, 0.1667, 0.4646], ["C", 0.1667, 0.6667, 0.4515], ["C", 0.3333, 0.0, 0.4515], ["C", 0.1667, 0.1667, 0.4515], ["C", 0.3333, 0.5, 0.4515], ["C", 0.5, 0.8333, 0.4515], ["C", 0.5, 0.3333, 0.4515], ["C", 0.6667, 0.6667, 0.4515], ["C", 0.8333, 0.0, 0.4515], ["C", 0.6667, 0.1667, 0.4515], ["C", 0.8333, 0.5, 0.4515], ["C", 0.0, 0.8333, 0.4515], ["C", 0.0, 0.3333, 0.4515], ["Si", 0.1667, 0.6667, 0.4123], ["Si", 0.3333, 0.0, 0.4123], ["Si", 0.1667, 0.1667, 0.4123], ["Si", 0.3333, 0.5, 0.4123], ["Si", 0.5, 0.8333, 0.4123], ["Si", 0.5, 0.3333, 0.4123], ["Si", 0.6667, 0.6667, 0.4123], ["Si", 0.8333, 0.0, 0.4123], ["Si", 0.6667, 0.1667, 0.4123], ["Si", 0.8333, 0.5, 0.4123], ["Si", 0.0, 0.8333, 0.4123], ["Si", 0.0, 0.3333, 0.4123], ["C", 1.0, 0.5, 0.3993], ["C", 0.1667, 0.8333, 0.3993], ["C", 0.0, 0.0, 0.3993], ["C", 0.1667, 0.3333, 0.3993], ["C", 0.3333, 0.6667, 0.3993], ["C", 0.3333, 0.1667, 0.3993], ["C", 0.5, 0.5, 0.3993], ["C", 0.6667, 0.8333, 0.3993], ["C", 0.5, 1.0, 0.3993], ["C", 0.6667, 0.3333, 0.3993], ["C", 0.8333, 0.6667, 0.3993], ["C", 0.8333, 0.1667, 0.3993], ["Si", 1.0, 0.5, 0.36], ["Si", 0.1667, 0.8333, 0.36], ["Si", 0.0, 0.0, 0.36], ["Si", 0.1667, 0.3333, 0.36], ["Si", 0.3333, 0.6667, 0.36], ["Si", 0.3333, 0.1667, 0.36], ["Si", 0.5, 0.5, 0.36], ["Si", 0.6667, 0.8333, 0.36], ["Si", 0.5, 1.0, 0.36], ["Si", 0.6667, 0.3333, 0.36], ["Si", 0.8333, 0.6667, 0.36], ["Si", 0.8333, 0.1667, 0.36], ["C", 0.1667, 0.6667, 0.3469], ["C", 0.3333, 0.0, 0.3469], ["C", 0.1667, 0.1667, 0.3469], ["C", 0.3333, 0.5, 0.3469], ["C", 0.5, 0.8333, 0.3469], ["C", 0.5, 0.3333, 0.3469], ["C", 0.6667, 0.6667, 0.3469], ["C", 0.8333, 0.0, 0.3469], ["C", 0.6667, 0.1667, 0.3469], ["C", 0.8333, 0.5, 0.3469], ["C", 0.0, 0.8333, 0.3469], ["C", 0.0, 0.3333, 0.3469], ["H", 0.1667, 0.6667, 0.3247], ["H", 0.3333, 0.0, 0.3247], ["H", 0.1667, 0.1667, 0.3247], ["H", 0.3333, 0.5, 0.3247], ["H", 0.5, 0.8333, 0.3247], ["H", 0.5, 0.3333, 0.3247], ["H", 0.6667, 0.6667, 0.3247], ["H", 0.8333, 0.0, 0.3247], ["H", 0.6667, 0.1667, 0.3247], ["H", 0.8333, 0.5, 0.3247], ["H", 0.0, 0.8333, 0.3247], ["H", 0.0, 0.3333, 0.3247], ["Si", 0.0002, 0.5014, 0.9985], ["Si", 0.1662, 0.8332, 0.9979], ["Si", 0.0016, 0.0071, 0.9988], ["Si", 0.1711, 0.3376, 0.0016], ["Si", 0.3333, 0.6715, 0.0001], ["Si", 0.3352, 0.1733, 0.0006], ["Si", 0.5027, 0.5045, 0.0015], ["Si", 0.6717, 0.8376, 0.9985], ["Si", 0.5051, 0.0056, 0.0017], ["Si", 0.6697, 0.3341, 0.0008], ["Si", 0.8388, 0.673, 0.9966], ["Si", 0.8327, 0.1687, 0.0012], ["C", 0.1668, 0.6691, 0.0128], ["C", 0.3348, 0.0037, 0.0112], ["C", 0.1687, 0.17, 0.0135], ["C", 0.3358, 0.5053, 0.0136], ["C", 0.5027, 0.8369, 0.0127], ["C", 0.5032, 0.3365, 0.0132], ["C", 0.6702, 0.6701, 0.0118], ["C", 0.8351, 0.0034, 0.0128], ["C", 0.6686, 0.1697, 0.0147], ["C", 0.8338, 0.5031, 0.0119], ["C", 0.0032, 0.8393, 0.0118], ["C", 0.0018, 0.3343, 0.0124], ["Si", 0.1662, 0.6672, 0.0519], ["Si", 0.3328, 0.0002, 0.0519], ["Si", 0.1665, 0.1665, 0.0526], ["Si", 0.3336, 0.5013, 0.0527], ["Si", 0.5006, 0.8338, 0.0522], ["Si", 0.5009, 0.334, 0.0526], ["Si", 0.6679, 0.6676, 0.0517], ["Si", 0.8336, 0.0002, 0.0521], ["Si", 0.6671, 0.1671, 0.0533], ["Si", 0.8336, 0.5013, 0.0516], ["Si", 0.0004, 0.834, 0.0514], ["Si", 0.0003, 0.3336, 0.0522], ["C", 0.1667, 0.5, 0.0653], ["C", 0.3333, 0.8333, 0.0653], ["C", 0.1667, 1.0, 0.0653], ["C", 0.3333, 0.3333, 0.0653], ["C", 0.5, 0.6667, 0.0653], ["C", 0.5, 0.1667, 0.0653], ["C", 0.6667, 0.5, 0.0653], ["C", 0.8333, 0.8333, 0.0653], ["C", 0.6667, 1.0, 0.0653], ["C", 0.8333, 0.3333, 0.0653], ["C", 0.0, 0.6667, 0.0653], ["C", 0.0, 0.1667, 0.0653], ["Si", 0.1667, 0.5, 0.1046], ["Si", 0.3333, 0.8333, 0.1046], ["Si", 0.1667, 1.0, 0.1046], ["Si", 0.3333, 0.3333, 0.1046], ["Si", 0.5, 0.6667, 0.1046], ["Si", 0.5, 0.1667, 0.1046], ["Si", 0.6667, 0.5, 0.1046], ["Si", 0.8333, 0.8333, 0.1046], ["Si", 0.6667, 1.0, 0.1046], ["Si", 0.8333, 0.3333, 0.1046], ["Si", 0.0, 0.6667, 0.1046], ["Si", 0.0, 0.1667, 0.1046], ["C", 0.1667, 0.6667, 0.1177], ["C", 0.3333, 0.0, 0.1177], ["C", 0.1667, 0.1667, 0.1177], ["C", 0.3333, 0.5, 0.1177], ["C", 0.5, 0.8333, 0.1177], ["C", 0.5, 0.3333, 0.1177], ["C", 0.6667, 0.6667, 0.1177], ["C", 0.8333, 0.0, 0.1177], ["C", 0.6667, 0.1667, 0.1177], ["C", 0.8333, 0.5, 0.1177], ["C", 0.0, 0.8333, 0.1177], ["C", 0.0, 0.3333, 0.1177], ["Si", 0.1667, 0.6667, 0.1569], ["Si", 0.3333, 0.0, 0.1569], ["Si", 0.1667, 0.1667, 0.1569], ["Si", 0.3333, 0.5, 0.1569], ["Si", 0.5, 0.8333, 0.1569], ["Si", 0.5, 0.3333, 0.1569], ["Si", 0.6667, 0.6667, 0.1569], ["Si", 0.8333, 0.0, 0.1569], ["Si", 0.6667, 0.1667, 0.1569], ["Si", 0.8333, 0.5, 0.1569], ["Si", 0.0, 0.8333, 0.1569], ["Si", 0.0, 0.3333, 0.1569], ["C", 1.0, 0.5, 0.1698], ["C", 0.1667, 0.8333, 0.1698], ["C", 0.0, 0.0, 0.1698], ["C", 0.1667, 0.3333, 0.1698], ["C", 0.3333, 0.6667, 0.1698], ["C", 0.3333, 0.1667, 0.1698], ["C", 0.5, 0.5, 0.1698], ["C", 0.6667, 0.8333, 0.1698], ["C", 0.5, 1.0, 0.1698], ["C", 0.6667, 0.3333, 0.1698], ["C", 0.8333, 0.6667, 0.1698], ["C", 0.8333, 0.1667, 0.1698], ["Si", 1.0, 0.5, 0.2092], ["Si", 0.1667, 0.8333, 0.2092], ["Si", 0.0, 0.0, 0.2092], ["Si", 0.1667, 0.3333, 0.2092], ["Si", 0.3333, 0.6667, 0.2092], ["Si", 0.3333, 0.1667, 0.2092], ["Si", 0.5, 0.5, 0.2092], ["Si", 0.6667, 0.8333, 0.2092], ["Si", 0.5, 1.0, 0.2092], ["Si", 0.6667, 0.3333, 0.2092], ["Si", 0.8333, 0.6667, 0.2092], ["Si", 0.8333, 0.1667, 0.2092], ["C", 0.1667, 0.6667, 0.2223], ["C", 0.3333, 0.0, 0.2223], ["C", 0.1667, 0.1667, 0.2223], ["C", 0.3333, 0.5, 0.2223], ["C", 0.5, 0.8333, 0.2223], ["C", 0.5, 0.3333, 0.2223], ["C", 0.6667, 0.6667, 0.2223], ["C", 0.8333, 0.0, 0.2223], ["C", 0.6667, 0.1667, 0.2223], ["C", 0.8333, 0.5, 0.2223], ["C", 0.0, 0.8333, 0.2223], ["C", 0.0, 0.3333, 0.2223], ["H", 0.1667, 0.6667, 0.2445], ["H", 0.3333, 0.0, 0.2445], ["H", 0.1667, 0.1667, 0.2445], ["H", 0.3333, 0.5, 0.2445], ["H", 0.5, 0.8333, 0.2445], ["H", 0.5, 0.3333, 0.2445], ["H", 0.6667, 0.6667, 0.2445], ["H", 0.8333, 0.0, 0.2445], ["H", 0.6667, 0.1667, 0.2445], ["H", 0.8333, 0.5, 0.2445], ["H", 0.0, 0.8333, 0.2445], ["H", 0.0, 0.3333, 0.2445], ["O", 0.2122, 0.843, 0.6025], ["Zn", 0.2063, 0.136, 0.6282], ["O", 0.8733, 0.049, 0.8851], ["O", 0.5667, 0.7166, 0.7976], ["O", 0.5101, 0.788, 0.688], ["O", 0.1879, 0.5819, 0.9119], ["O", 0.5548, 0.4405, 0.7258], ["O", 0.0188, 0.2836, 0.641], ["O", 0.352, 0.4561, 0.7499], ["O", 0.7141, 0.7751, 0.8782], ["O", 0.7293, 0.1301, 0.6616], ["O", 0.6963, 0.9473, 0.8441], ["O", 0.9176, 0.051, 0.7931], ["P", 0.3404, 0.3462, 0.9546], ["O", 0.3843, 0.9806, 0.7557], ["Zn", 0.0189, 0.1321, 0.9311], ["O", 0.1602, 0.7587, 0.74], ["O", 0.4159, 0.9149, 0.6383], ["P", 0.5343, 0.0845, 0.7738], ["O", 0.2123, 0.548, 0.6407], ["O", 0.2007, 0.3408, 0.9668], ["Zn", 0.5077, 0.8291, 0.9513], ["O", 0.1731, 0.1054, 0.81], ["O", 0.6301, 0.3534, 0.6054], ["Zn", 0.8619, 0.0925, 0.6333], ["Zn", 0.4297, 0.3188, 0.8926], ["P", 0.5434, 0.4118, 0.6245], ["O", 0.078, 0.5738, 0.8285], ["O", 0.8512, 0.679, 0.6041], ["O", 0.034, 0.3019, 0.917], ["O", 0.836, 0.3989, 0.6547], ["P", 0.9905, 0.6675, 0.751], ["P", 0.0794, 0.4361, 0.8989], ["O", 0.1496, 0.2592, 0.7769], ["P", 0.2074, 0.4178, 0.7652], ["O", 0.8351, 0.9138, 0.6509], ["O", 0.2234, 0.0013, 0.7187], ["Zn", 0.742, 0.747, 0.6258], ["O", 0.3645, 0.8825, 0.7078], ["P", 0.9561, 0.915, 0.6699], ["O", 0.3391, 0.2069, 0.9659], ["Zn", 0.9673, 0.5688, 0.8606], ["O", 0.8067, 0.1697, 0.9666], ["P", 0.6998, 0.6292, 0.8663], ["O", 0.3704, 0.2323, 0.7545], ["O", 0.2505, 0.6118, 0.7006], ["Zn", 0.7155, 0.9354, 0.8042], ["P", 0.1121, 0.6929, 0.8056], ["O", 0.0952, 0.0019, 0.9156], ["Zn", 0.0596, 0.4745, 0.7117], ["O", 0.2502, 0.5226, 0.7891], ["Zn", 0.1037, 0.9424, 0.8376], ["O", 0.3348, 0.6808, 0.9659], ["O", 0.8505, 0.6884, 0.9635], ["Zn", 0.3837, 0.2402, 0.7946], ["O", 0.6639, 0.2703, 0.6945], ["O", 0.9443, 0.4405, 0.8889], ["O", 0.9186, 0.5378, 0.731], ["O", 0.9176, 0.3048, 0.6948], ["P", 0.213, 0.0471, 0.892], ["O", 0.6663, 0.1571, 0.9226], ["O", 0.4794, 0.4456, 0.803], ["O", 0.0157, 0.037, 0.6039], ["Zn", 0.1363, 0.1114, 0.7048], ["P", 0.3711, 0.8693, 0.6092], ["O", 0.294, 0.2962, 0.7091], ["P", 0.7885, 0.2803, 0.6772], ["O", 0.6668, 0.6305, 0.8343], ["O", 0.4773, 0.4807, 0.9667], ["O", 0.7984, 0.1512, 0.6021], ["O", 0.0168, 0.4718, 0.6043], ["O", 0.5794, 0.9724, 0.7816], ["P", 0.3973, 0.3495, 0.7338], ["O", 0.929, 0.761, 0.7549], ["O", 0.2127, 0.173, 0.8748], ["Zn", 0.8506, 0.5774, 0.6526], ["O", 0.3355, 0.3539, 0.9241], ["P", 0.8037, 0.9332, 0.8624], ["O", 0.3269, 0.1382, 0.5996], ["O", 0.5319, 0.025, 0.9662], ["O", 0.8469, 0.6444, 0.8677], ["O", 0.4085, 0.5754, 0.8386], ["Zn", 0.5579, 0.9559, 0.668], ["P", 0.6722, 0.1701, 0.9526], ["Zn", 0.4134, 0.7475, 0.7788], ["O", 0.9444, 0.7672, 0.6661], ["O", 0.0003, 0.4938, 0.9657], ["O", 0.1824, 0.366, 0.6017], ["O", 0.6599, 0.2982, 0.9662], ["P", 0.0659, 0.1594, 0.8029], ["O", 0.6562, 0.8264, 0.6025], ["P", 0.108, 0.421, 0.6252], ["O", 0.0692, 0.2606, 0.8261], ["Zn", 0.1517, 0.6454, 0.9461], ["O", 0.0432, 0.7785, 0.8148], ["O", 0.9424, 0.9567, 0.6995], ["Zn", 0.2036, 0.4821, 0.8324], ["Zn", 0.0497, 0.2027, 0.8673], ["O", 0.3553, 0.7176, 0.601], ["O", 0.42, 0.3036, 0.641], ["O", 0.1092, 0.041, 0.6611], ["Zn", 0.6844, 0.3628, 0.7297], ["O", 0.4379, 0.74, 0.7391], ["O", 0.0935, 0.4073, 0.7463], ["Zn", 0.0101, 0.8538, 0.9466], ["O", 0.6754, 0.8463, 0.9649], ["O", 0.1511, 0.4136, 0.8723], ["P", 0.3908, 0.7393, 0.7097], ["O", 0.0044, 0.0223, 0.965], ["O", 0.1729, 0.9179, 0.873], ["P", 0.2809, 0.9147, 0.7308], ["O", 0.6535, 0.5409, 0.6419], ["O", 0.6411, 0.202, 0.755], ["O", 0.4924, 0.4865, 0.6018], ["O", 0.4825, 0.1324, 0.7986], ["O", 0.3689, 0.1197, 0.9027], ["O", 0.0207, 0.6023, 0.7789], ["O", 0.9208, 0.9327, 0.8448], ["P", 0.5183, 0.5856, 0.8175], ["O", 0.1665, 0.8273, 0.9638], ["O", 0.2703, 0.7776, 0.7988], ["O", 0.5789, 0.5003, 0.8804]]}, "structure_after_r2scan": {"lattice_angstrom": [[9.228, 5.328, 0.0], [-9.228, 5.328, 0.0], [0.0, 0.0, 48.147]], "sites_fractional": [["Si", 0.9999, 0.4923, 0.5703], ["Si", 0.1699, 0.8343, 0.5688], ["Si", 0.0032, 0.0088, 0.5714], ["Si", 0.1673, 0.337, 0.5682], ["Si", 0.3374, 0.672, 0.5678], ["Si", 0.3299, 0.1613, 0.5675], ["Si", 0.4986, 0.4974, 0.5681], ["Si", 0.6676, 0.8327, 0.5701], ["Si", 0.492, 0.9927, 0.5687], ["Si", 0.6578, 0.3348, 0.5715], ["Si", 0.8382, 0.6674, 0.5717], ["Si", 0.8289, 0.1623, 0.5696], ["C", 0.1635, 0.6627, 0.5564], ["C", 0.331, 0.9959, 0.5539], ["C", 0.1668, 0.1703, 0.5557], ["C", 0.3348, 0.5034, 0.5561], ["C", 0.5031, 0.8338, 0.5548], ["C", 0.4966, 0.3312, 0.5552], ["C", 0.6685, 0.6644, 0.557], ["C", 0.8323, 0.9983, 0.5561], ["C", 0.659, 0.1671, 0.558], ["C", 0.8327, 0.4965, 0.5585], ["C", 0.0022, 0.8365, 0.5581], ["C", 0.9967, 0.3286, 0.5557], ["Si", 0.1657, 0.6659, 0.5171], ["Si", 0.3332, 0.9994, 0.516], ["Si", 0.1663, 0.1673, 0.5169], ["Si", 0.3341, 0.5012, 0.5167], ["Si", 0.5013, 0.834, 0.5165], ["Si", 0.5002, 0.3332, 0.5167], ["Si", 0.6677, 0.6669, 0.5176], ["Si", 0.834, 0.9998, 0.5173], ["Si", 0.6652, 0.1667, 0.5176], ["Si", 0.8331, 0.4992, 0.5181], ["Si", 0.0007, 0.8345, 0.5179], ["Si", 0.9993, 0.3323, 0.5169], ["C", 0.1667, 0.5, 0.5039], ["C", 0.3333, 0.8333, 0.5039], ["C", 0.1667, 1.0, 0.5039], ["C", 0.3333, 0.3333, 0.5039], ["C", 0.5, 0.6667, 0.5039], ["C", 0.5, 0.1667, 0.5039], ["C", 0.6667, 0.5, 0.5039], ["C", 0.8333, 0.8333, 0.5039], ["C", 0.6667, 1.0, 0.5039], ["C", 0.8333, 0.3333, 0.5039], ["C", 0.0, 0.6667, 0.5039], ["C", 0.0, 0.1667, 0.5039], ["Si", 0.1667, 0.5, 0.4646], ["Si", 0.3333, 0.8333, 0.4646], ["Si", 0.1667, 1.0, 0.4646], ["Si", 0.3333, 0.3333, 0.4646], ["Si", 0.5, 0.6667, 0.4646], ["Si", 0.5, 0.1667, 0.4646], ["Si", 0.6667, 0.5, 0.4646], ["Si", 0.8333, 0.8333, 0.4646], ["Si", 0.6667, 1.0, 0.4646], ["Si", 0.8333, 0.3333, 0.4646], ["Si", 0.0, 0.6667, 0.4646], ["Si", 0.0, 0.1667, 0.4646], ["C", 0.1667, 0.6667, 0.4515], ["C", 0.3333, 0.0, 0.4515], ["C", 0.1667, 0.1667, 0.4515], ["C", 0.3333, 0.5, 0.4515], ["C", 0.5, 0.8333, 0.4515], ["C", 0.5, 0.3333, 0.4515], ["C", 0.6667, 0.6667, 0.4515], ["C", 0.8333, 0.0, 0.4515], ["C", 0.6667, 0.1667, 0.4515], ["C", 0.8333, 0.5, 0.4515], ["C", 0.0, 0.8333, 0.4515], ["C", 0.0, 0.3333, 0.4515], ["Si", 0.1667, 0.6667, 0.4123], ["Si", 0.3333, 0.0, 0.4123], ["Si", 0.1667, 0.1667, 0.4123], ["Si", 0.3333, 0.5, 0.4123], ["Si", 0.5, 0.8333, 0.4123], ["Si", 0.5, 0.3333, 0.4123], ["Si", 0.6667, 0.6667, 0.4123], ["Si", 0.8333, 0.0, 0.4123], ["Si", 0.6667, 0.1667, 0.4123], ["Si", 0.8333, 0.5, 0.4123], ["Si", 0.0, 0.8333, 0.4123], ["Si", 0.0, 0.3333, 0.4123], ["C", 1.0, 0.5, 0.3993], ["C", 0.1667, 0.8333, 0.3993], ["C", 0.0, 0.0, 0.3993], ["C", 0.1667, 0.3333, 0.3993], ["C", 0.3333, 0.6667, 0.3993], ["C", 0.3333, 0.1667, 0.3993], ["C", 0.5, 0.5, 0.3993], ["C", 0.6667, 0.8333, 0.3993], ["C", 0.5, 1.0, 0.3993], ["C", 0.6667, 0.3333, 0.3993], ["C", 0.8333, 0.6667, 0.3993], ["C", 0.8333, 0.1667, 0.3993], ["Si", 1.0, 0.5, 0.36], ["Si", 0.1667, 0.8333, 0.36], ["Si", 0.0, 0.0, 0.36], ["Si", 0.1667, 0.3333, 0.36], ["Si", 0.3333, 0.6667, 0.36], ["Si", 0.3333, 0.1667, 0.36], ["Si", 0.5, 0.5, 0.36], ["Si", 0.6667, 0.8333, 0.36], ["Si", 0.5, 1.0, 0.36], ["Si", 0.6667, 0.3333, 0.36], ["Si", 0.8333, 0.6667, 0.36], ["Si", 0.8333, 0.1667, 0.36], ["C", 0.1667, 0.6667, 0.3469], ["C", 0.3333, 0.0, 0.3469], ["C", 0.1667, 0.1667, 0.3469], ["C", 0.3333, 0.5, 0.3469], ["C", 0.5, 0.8333, 0.3469], ["C", 0.5, 0.3333, 0.3469], ["C", 0.6667, 0.6667, 0.3469], ["C", 0.8333, 0.0, 0.3469], ["C", 0.6667, 0.1667, 0.3469], ["C", 0.8333, 0.5, 0.3469], ["C", 0.0, 0.8333, 0.3469], ["C", 0.0, 0.3333, 0.3469], ["H", 0.1667, 0.6667, 0.3247], ["H", 0.3333, 0.0, 0.3247], ["H", 0.1667, 0.1667, 0.3247], ["H", 0.3333, 0.5, 0.3247], ["H", 0.5, 0.8333, 0.3247], ["H", 0.5, 0.3333, 0.3247], ["H", 0.6667, 0.6667, 0.3247], ["H", 0.8333, 0.0, 0.3247], ["H", 0.6667, 0.1667, 0.3247], ["H", 0.8333, 0.5, 0.3247], ["H", 0.0, 0.8333, 0.3247], ["H", 0.0, 0.3333, 0.3247], ["Si", 0.9986, 0.4992, 0.9991], ["Si", 0.1647, 0.829, 0.9981], ["Si", 0.9992, 0.0026, 0.9987], ["Si", 0.1696, 0.3352, 0.0017], ["Si", 0.3327, 0.669, 0.0003], ["Si", 0.3329, 0.1705, 0.0007], ["Si", 0.5003, 0.5012, 0.0014], ["Si", 0.6699, 0.835, 0.9986], ["Si", 0.5031, 0.0032, 0.0019], ["Si", 0.6677, 0.3313, 0.001], ["Si", 0.8358, 0.6686, 0.9975], ["Si", 0.8311, 0.1664, 0.0013], ["C", 0.1658, 0.6661, 0.0132], ["C", 0.3328, 0.001, 0.0113], ["C", 0.1661, 0.1668, 0.0135], ["C", 0.3345, 0.5032, 0.0138], ["C", 0.5014, 0.8349, 0.0129], ["C", 0.5018, 0.3341, 0.0133], ["C", 0.6676, 0.6673, 0.012], ["C", 0.8336, 0.001, 0.0128], ["C", 0.667, 0.1674, 0.0149], ["C", 0.8319, 0.4998, 0.0124], ["C", 0.0015, 0.8357, 0.012], ["C", 0.0004, 0.332, 0.0126], ["Si", 0.1661, 0.6666, 0.052], ["Si", 0.3325, 0.9998, 0.0518], ["Si", 0.166, 0.166, 0.0524], ["Si", 0.3335, 0.5011, 0.0526], ["Si", 0.5004, 0.8334, 0.0522], ["Si", 0.5008, 0.3337, 0.0525], ["Si", 0.6673, 0.6669, 0.0517], ["Si", 0.8335, 0.9999, 0.052], ["Si", 0.6669, 0.1668, 0.0532], ["Si", 0.8331, 0.5005, 0.0517], ["Si", 0.0003, 0.8336, 0.0514], ["Si", 0.0002, 0.3331, 0.0522], ["C", 0.1667, 0.5, 0.0653], ["C", 0.3333, 0.8333, 0.0653], ["C", 0.1667, 1.0, 0.0653], ["C", 0.3333, 0.3333, 0.0653], ["C", 0.5, 0.6667, 0.0653], ["C", 0.5, 0.1667, 0.0653], ["C", 0.6667, 0.5, 0.0653], ["C", 0.8333, 0.8333, 0.0653], ["C", 0.6667, 1.0, 0.0653], ["C", 0.8333, 0.3333, 0.0653], ["C", 0.0, 0.6667, 0.0653], ["C", 0.0, 0.1667, 0.0653], ["Si", 0.1667, 0.5, 0.1046], ["Si", 0.3333, 0.8333, 0.1046], ["Si", 0.1667, 1.0, 0.1046], ["Si", 0.3333, 0.3333, 0.1046], ["Si", 0.5, 0.6667, 0.1046], ["Si", 0.5, 0.1667, 0.1046], ["Si", 0.6667, 0.5, 0.1046], ["Si", 0.8333, 0.8333, 0.1046], ["Si", 0.6667, 1.0, 0.1046], ["Si", 0.8333, 0.3333, 0.1046], ["Si", 0.0, 0.6667, 0.1046], ["Si", 0.0, 0.1667, 0.1046], ["C", 0.1667, 0.6667, 0.1177], ["C", 0.3333, 0.0, 0.1177], ["C", 0.1667, 0.1667, 0.1177], ["C", 0.3333, 0.5, 0.1177], ["C", 0.5, 0.8333, 0.1177], ["C", 0.5, 0.3333, 0.1177], ["C", 0.6667, 0.6667, 0.1177], ["C", 0.8333, 0.0, 0.1177], ["C", 0.6667, 0.1667, 0.1177], ["C", 0.8333, 0.5, 0.1177], ["C", 0.0, 0.8333, 0.1177], ["C", 0.0, 0.3333, 0.1177], ["Si", 0.1667, 0.6667, 0.1569], ["Si", 0.3333, 0.0, 0.1569], ["Si", 0.1667, 0.1667, 0.1569], ["Si", 0.3333, 0.5, 0.1569], ["Si", 0.5, 0.8333, 0.1569], ["Si", 0.5, 0.3333, 0.1569], ["Si", 0.6667, 0.6667, 0.1569], ["Si", 0.8333, 0.0, 0.1569], ["Si", 0.6667, 0.1667, 0.1569], ["Si", 0.8333, 0.5, 0.1569], ["Si", 0.0, 0.8333, 0.1569], ["Si", 0.0, 0.3333, 0.1569], ["C", 1.0, 0.5, 0.1698], ["C", 0.1667, 0.8333, 0.1698], ["C", 0.0, 0.0, 0.1698], ["C", 0.1667, 0.3333, 0.1698], ["C", 0.3333, 0.6667, 0.1698], ["C", 0.3333, 0.1667, 0.1698], ["C", 0.5, 0.5, 0.1698], ["C", 0.6667, 0.8333, 0.1698], ["C", 0.5, 1.0, 0.1698], ["C", 0.6667, 0.3333, 0.1698], ["C", 0.8333, 0.6667, 0.1698], ["C", 0.8333, 0.1667, 0.1698], ["Si", 1.0, 0.5, 0.2092], ["Si", 0.1667, 0.8333, 0.2092], ["Si", 0.0, 0.0, 0.2092], ["Si", 0.1667, 0.3333, 0.2092], ["Si", 0.3333, 0.6667, 0.2092], ["Si", 0.3333, 0.1667, 0.2092], ["Si", 0.5, 0.5, 0.2092], ["Si", 0.6667, 0.8333, 0.2092], ["Si", 0.5, 1.0, 0.2092], ["Si", 0.6667, 0.3333, 0.2092], ["Si", 0.8333, 0.6667, 0.2092], ["Si", 0.8333, 0.1667, 0.2092], ["C", 0.1667, 0.6667, 0.2223], ["C", 0.3333, 0.0, 0.2223], ["C", 0.1667, 0.1667, 0.2223], ["C", 0.3333, 0.5, 0.2223], ["C", 0.5, 0.8333, 0.2223], ["C", 0.5, 0.3333, 0.2223], ["C", 0.6667, 0.6667, 0.2223], ["C", 0.8333, 0.0, 0.2223], ["C", 0.6667, 0.1667, 0.2223], ["C", 0.8333, 0.5, 0.2223], ["C", 0.0, 0.8333, 0.2223], ["C", 0.0, 0.3333, 0.2223], ["H", 0.1667, 0.6667, 0.2445], ["H", 0.3333, 0.0, 0.2445], ["H", 0.1667, 0.1667, 0.2445], ["H", 0.3333, 0.5, 0.2445], ["H", 0.5, 0.8333, 0.2445], ["H", 0.5, 0.3333, 0.2445], ["H", 0.6667, 0.6667, 0.2445], ["H", 0.8333, 0.0, 0.2445], ["H", 0.6667, 0.1667, 0.2445], ["H", 0.8333, 0.5, 0.2445], ["H", 0.0, 0.8333, 0.2445], ["H", 0.0, 0.3333, 0.2445], ["O", 0.2119, 0.8406, 0.6029], ["Zn", 0.2069, 0.1203, 0.6289], ["O", 0.8459, 0.0139, 0.8917], ["O", 0.5407, 0.6739, 0.8013], ["O", 0.497, 0.7842, 0.6919], ["O", 0.1775, 0.5478, 0.9129], ["O", 0.5483, 0.4003, 0.7325], ["O", 0.0046, 0.275, 0.64], ["O", 0.337, 0.4116, 0.7532], ["O", 0.7058, 0.7413, 0.8828], ["O", 0.7233, 0.1124, 0.6599], ["O", 0.6867, 0.9098, 0.8483], ["O", 0.896, 0.9969, 0.7973], ["P", 0.3358, 0.3411, 0.9546], ["O", 0.3505, 0.9316, 0.7627], ["Zn", 0.9736, 0.0815, 0.9287], ["O", 0.1323, 0.7096, 0.7457], ["O", 0.4101, 0.9057, 0.6392], ["P", 0.5098, 0.0389, 0.7776], ["O", 0.192, 0.5351, 0.6424], ["O", 0.2005, 0.34, 0.9674], ["Zn", 0.5071, 0.8282, 0.9505], ["O", 0.1556, 0.0642, 0.8122], ["O", 0.6264, 0.3478, 0.6057], ["Zn", 0.8613, 0.0731, 0.63], ["Zn", 0.4155, 0.2856, 0.8948], ["P", 0.5374, 0.4033, 0.6244], ["O", 0.0499, 0.5204, 0.8323], ["O", 0.8485, 0.6686, 0.6052], ["O", 0.0234, 0.2744, 0.9221], ["O", 0.8165, 0.3829, 0.6554], ["P", 0.9618, 0.6133, 0.7556], ["P", 0.0604, 0.399, 0.9021], ["O", 0.1189, 0.2097, 0.7777], ["P", 0.1875, 0.3719, 0.7666], ["O", 0.8383, 0.9023, 0.6504], ["O", 0.1759, 0.9518, 0.7289], ["Zn", 0.7286, 0.7317, 0.6262], ["O", 0.3329, 0.8536, 0.7133], ["P", 0.956, 0.8955, 0.669], ["O", 0.3352, 0.2028, 0.9663], ["Zn", 0.9387, 0.517, 0.8639], ["O", 0.8026, 0.1655, 0.967], ["P", 0.6879, 0.5956, 0.8694], ["O", 0.3527, 0.1894, 0.7589], ["O", 0.2369, 0.5911, 0.7013], ["Zn", 0.6913, 0.8922, 0.8078], ["P", 0.0843, 0.6397, 0.8097], ["O", 0.0747, 0.9653, 0.915], ["Zn", 0.0506, 0.4479, 0.713], ["O", 0.2258, 0.4729, 0.7911], ["Zn", 0.0871, 0.8987, 0.8394], ["O", 0.3357, 0.6794, 0.9661], ["O", 0.8422, 0.6769, 0.9644], ["Zn", 0.3689, 0.2011, 0.7986], ["O", 0.6615, 0.2372, 0.6963], ["O", 0.9241, 0.4068, 0.8946], ["O", 0.8969, 0.485, 0.7353], ["O", 0.9166, 0.2882, 0.6921], ["P", 0.2027, 0.0157, 0.8935], ["O", 0.6613, 0.1508, 0.923], ["O", 0.463, 0.4042, 0.8082], ["O", 0.0121, 0.0376, 0.6044], ["Zn", 0.1309, 0.0772, 0.707], ["P", 0.3708, 0.8671, 0.6096], ["O", 0.2949, 0.256, 0.7119], ["P", 0.7811, 0.2599, 0.6759], ["O", 0.6484, 0.6013, 0.8381], ["O", 0.4738, 0.4756, 0.9669], ["O", 0.8011, 0.1544, 0.602], ["O", 0.0089, 0.4699, 0.6044], ["O", 0.5531, 0.9261, 0.7861], ["P", 0.3883, 0.3079, 0.7379], ["O", 0.8929, 0.6993, 0.7602], ["O", 0.207, 0.1451, 0.8767], ["Zn", 0.8544, 0.5681, 0.645], ["O", 0.3334, 0.3468, 0.9242], ["P", 0.7907, 0.9003, 0.8682], ["O", 0.3247, 0.1323, 0.5996], ["O", 0.5297, 0.0216, 0.9666], ["O", 0.8358, 0.6128, 0.8698], ["O", 0.3851, 0.5319, 0.8425], ["Zn", 0.5502, 0.9425, 0.6687], ["P", 0.6693, 0.1666, 0.9528], ["Zn", 0.3872, 0.7012, 0.7814], ["O", 0.9418, 0.7476, 0.6647], ["O", 0.995, 0.49, 0.9663], ["O", 0.1766, 0.3675, 0.6019], ["O", 0.6574, 0.2944, 0.9666], ["P", 0.0455, 0.1141, 0.8046], ["O", 0.663, 0.8316, 0.6034], ["P", 0.0953, 0.414, 0.6242], ["O", 0.0493, 0.2175, 0.8274], ["Zn", 0.1513, 0.6298, 0.9458], ["O", 0.0169, 0.7268, 0.8192], ["O", 0.9382, 0.9318, 0.6988], ["Zn", 0.1808, 0.4361, 0.8349], ["Zn", 0.0356, 0.1579, 0.868], ["O", 0.352, 0.7131, 0.6017], ["O", 0.4148, 0.2939, 0.6412], ["O", 0.1119, 0.0218, 0.6613], ["Zn", 0.6758, 0.3196, 0.7326], ["O", 0.4123, 0.705, 0.7416], ["O", 0.0819, 0.3671, 0.7462], ["Zn", 0.0036, 0.8355, 0.9472], ["O", 0.6719, 0.8417, 0.9651], ["O", 0.1172, 0.3648, 0.8747], ["P", 0.3716, 0.72, 0.7123], ["O", 0.9984, 0.0087, 0.965], ["O", 0.1728, 0.8912, 0.8741], ["P", 0.2462, 0.8709, 0.7376], ["O", 0.6471, 0.5305, 0.6423], ["O", 0.6111, 0.148, 0.757], ["O", 0.4868, 0.4798, 0.6022], ["O", 0.4721, 0.0977, 0.8029], ["O", 0.352, 0.0875, 0.9071], ["O", 0.9913, 0.5472, 0.7835], ["O", 0.9263, 0.9213, 0.8536], ["P", 0.4966, 0.5454, 0.8215], ["O", 0.1624, 0.8156, 0.9642], ["O", 0.243, 0.7237, 0.8033], ["O", 0.5706, 0.4669, 0.8839]]}, "definitions": "The barrier for holes is the channel's valence edge less the insulator's, and that for electrons is the insulator's conduction edge less the channel's. By our own rule, the glass's valence edge passes over one filled level for every 20 anions, which in oxides usually puts it 0.2 to 0.7 eV under the highest, and with nitrogen can put it further. Its conduction edge passes over up to as many empty levels that are spread over fewer than ten atoms.", "run_times": ["r²SCAN and HSE06 on the channel's crystal (8 atoms): 8 s on 16 vCPUs (Intel Xeon).", "melt, quench and vibrations of the glass with PET-MAD, 6 runs (121 atoms): 2,062 to 3,114 s each on 4 vCPUs (AMD EPYC).", "r²SCAN relaxation of the glass in the DFT code, 6 runs (121 atoms): 176 to 872 s each on 16 vCPUs (AMD EPYC, Intel Xeon).", "levels of the glass in the DFT code, once with HSE06 and twice with dielectric-dependent PBE0, 6 runs (121 atoms): 403 to 931 s each on 16 vCPUs (AMD EPYC, Intel Xeon).", "melt and quench of the insulator on the channel with PET-MAD, 10 runs (290 atoms): 1,083 to 2,043 s each on 16 vCPUs (AMD EPYC, Intel Xeon).", "r²SCAN relaxation of the stack in the DFT code, 10 runs (386 atoms): 323 to 937 s each on 16 vCPUs (Intel Xeon)."]}